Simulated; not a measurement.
{"formula": "Na5FeF8", "space_group": "Cmmm", "property": "orbital make-up of the electronic states", "method": {"name": "r²SCAN+U (U = 2.5 eV on Fe), with Löwdin's projections of the states", "program": "our DFT code", "known_error": "In our tests on eleven compounds of Cr to Ni, VASP's U, which acts on other orbitals than our DFT code's, gave the d states 1 to 9 points more of the valence edge, in one made the lowest empty state another band's, and moved the d states' centre up by up to 0.4 eV and the anion's p down by up to 0.6 in the five where those were compared, while another choice of orbitals often changes a share by 10 to 60% of itself."}, "notes": ["Our DFT code projects the states on free atoms' orbitals, made orthogonal by Löwdin's method, and our own script averages over energy, so counts and shares are approximate.", "A shell's centre is the mean energy of the middle 80% of its filled states, over all its element's atoms, and its marks are the means around their 10% and 90% points. Its count includes its share of the bonds, so a formally empty shell has one too.", "What a shell has below the lowest energy that is counted, as in the 2s bands of N, O and F, is left out, so its count can be short.", "Energies are from the valence-band top, and states are counted down to −12 eV. A shell may have gaps between its marks, so its centre is a mean and needn't be a level. Weight in a distant band can pull a mark far out, and the centre too.", "The U lowers the filled states of the shell that it acts on and raises the empty ones, so these figures depend on its size.", "The shares of the highest filled and the lowest empty state are means over any states that are degenerate with them. Those within 0.3 eV can differ, since a flatter band nearby can outweigh that state.", "The rest of the states lies in shells that aren't named, such as most elements' outer s, or in no orbital, as between the atoms. Most metals' empty p shells aren't projected on, so their neighbours' counts and shares take in part of that weight.", "The remaining notes are on the crystal's structure and ground state.", "In our tests on five chlorides and bromides, the gap in r²SCAN with a U was up to 1.5 eV too narrow. We have tested no fluoride, whose gap may be several eV too narrow.", "r²SCAN+U can choose the wrong magnetic order, or give one to a crystal that really has none."], "caution": "The crystal's structure or ground state is in some doubt; see the notes after the results.", "values": {"filled_shells": {"Fe 3d": {"electrons_per_atom": 5.5, "centre_eV": -5.13, "lower_mark_eV": -6.1, "upper_mark_eV": -1.2}, "F 2p": {"electrons_per_atom": 5.8, "centre_eV": -1.83, "lower_mark_eV": -3.3, "upper_mark_eV": -0.7}}, "shares_within_0.3_eV_of_the_valence_band_top_percent": {"F 2p": 74, "Fe 3d": 25, "the rest": 2}, "shares_within_0.3_eV_of_the_conduction_band_bottom_percent": {"Fe 3d": 92, "F 2p": 8}, "shares_of_the_highest_filled_state_percent": {"F 2p": 74, "Fe 3d": 25, "the rest": 1}, "shares_of_the_lowest_empty_state_percent": {"Fe 3d": 93, "F 2p": 7, "the rest": 1}, "other_spins_edge_below_the_valence_band_top_eV": 0.6, "other_spins_edge_above_the_conduction_band_bottom_eV": 2.63, "top_and_bottom_have_opposite_spins": true}, "structure": {"cell": {"a": 6.497, "b": 9.233, "c": 6.544}, "sites": [["Na", "2a", 0, 0, 0], ["Na", "8m", 0.25, 0.25, 0.2403], ["Fe", "2d", 0, 0, 0.5], ["F", "4i", 0, 0.2364, 0], ["F", "4j", 0, 0.2129, 0.5], ["F", "8o", 0.2048, 0, 0.2856]], "relaxed_in": "r²SCAN+U (U = 2.5 eV on Fe)", "starting_structure": "a calculated one, made by putting other elements into a structure from the Materials Project or the Crystallography Open Database and relaxing it with the learned potential PET-OMat"}, "ground_state": {"method": "r²SCAN+U", "program": "our DFT code", "energy_above_hull_meV_per_atom": 39, "magnetic_order": "ferromagnetic", "kind_of_order_is_decided_in_this_method": false}, "notes_on_the_results": {"notes": ["The remaining notes are on the crystal's structure and ground state.", "The magnetic order is undecided, since the lowest states are too close to rank with confidence.", "The gap depends on the order: in r²SCAN+U and on the same k-points, another state, with opposed spins and no net moment, has a gap that is 0.05 eV wider."]}, "run_times": {"this_property": ["Our DFT code, r²SCAN+U single point with density of states (14 atoms, 100 k-points, 1,089-point k-mesh for the density of states, spin-polarised): 56 s on 16 vCPUs (Intel Xeon)."]}}